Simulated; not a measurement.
{"formula": "Nd2TiO5", "space_group": "Pnma", "property": "lattice thermal conductivity", "of": {"temperature_K": 600}, "method": {"name": "the phonons' Boltzmann equation with three-phonon, four-phonon and isotope scattering, and wave-like tunnelling between branches, on forces from r²SCAN", "program": "Our DFT code, phono3py 4.13 and FourPhonon 1.3, with our own scripts for the force constants", "known_error": "In our test of r²SCAN near 300 K on 7 crystals with such strongly damped phonons, it was typically a factor of 1.4 from the measured value, and mostly too low."}, "notes": ["The conductivity is a mean over directions, for the perfect lattice as it is at 0 K, whether or not that survives to this temperature.", "The force constants were fitted to the forces in 46 randomly displaced supercells, with Born charges found by perturbation theory in our DFT code with r²SCAN.", "The strongest bonds set the cubic forces' share, which says little of a loosely held atom.", "The carriers' medians are weighted by the heat that each mode carries, and that of the free path needn't be the product of the other two. These medians follow whichever modes still carry the heat, so more scattering can raise them.", "Branches are counted from the lowest at each wavevector.", "The phonons' mesh has 165 wavevectors, and a listed mode's share of the heat is that of all its equivalent wavevectors together. The modes nearest Γ also stand for the longer waves that the mesh misses, so their shares, and those of the lowest frequencies, depend on the mesh.", "Tunnelling between branches is in the conductivity, and is left out of the shares of the heat and of the medians.", "The 4f levels of Nd, which scatter phonons and hold heat in a real crystal, are left out.", "An element's sites are numbered in the order in which the structure lists them.", "Wavevectors q are in the reciprocal axes of the conventional cell.", "Our tests of these vibrations against measurement had no crystal with a partly filled 4f shell in the core.", "The remaining notes are on the crystal's structure and ground state.", "Nd is calculated as trivalent, with its 4f electrons held in the core, so their moment and levels are left out. Its PAW file is pslibrary's, regenerated with an added f projector that was set by agreement with VASP.", "The gap in r²SCAN is usually too narrow, but the 4f levels that are left out, above all Pr's and Tb's, can really lie inside a wide gap, and make the real one narrower still."], "caution": "Some of these results are doubtful; see the notes after them.", "structure": {"cell": {"a": 10.756, "b": 3.841, "c": 11.484}, "sites": [["Nd", "4c", 0.1056, 0.25, 0.2198], ["Nd", "4c", 0.1379, 0.25, 0.556], ["Ti", "4c", 0.1828, 0.25, 0.8757], ["O", "4c", 0.0223, 0.25, 0.841], ["O", "4c", 0.223, 0.25, 0.0355], ["O", "4c", 0.2644, 0.25, 0.3784], ["O", "4c", 0.2667, 0.25, 0.7299], ["O", "4c", 0.4913, 0.25, 0.1039]], "relaxed_in": "r²SCAN", "starting_structure": "a measured one from the Crystallography Open Database"}, "values": {"conductivity_W_per_m_K": 3.0, "conductivity_by_axis_W_per_m_K": {"a": 2.4, "b": 4.3, "c": 2.3}, "isotopically_pure_conductivity_W_per_m_K": 3.0, "conductivity_in_100_nm_grains_W_per_m_K": 2.4, "conductivity_by_axis_within_one_100_nm_grain_W_per_m_K": {"a": 1.8, "b": 3.4, "c": 1.8}, "frequency_below_which_heat_is_carried_in_100_nm_grains_cm-1": {"50%": 65, "90%": 314}, "percent_of_heat_by_the_lowest_three_branches_in_100_nm_grains": 53, "lattice_thermal_diffusivity_mm2_per_s": 1.2, "isochoric_heat_capacity_MJ_per_m3_K": 2.61, "heat_carriers": {"median_free_path_nm": 21, "median_speed_km_per_s": 3.0, "median_lifetime_ps": 7.1, "percent_of_heat_capacity_that_carries_half_the_heat": 0.5}, "frequency_below_which_heat_is_carried_cm-1": {"50%": 52, "90%": 211}, "percent_of_heat_by_frequency_cm-1": {"0 to 50": 49, "50 to 100": 30, "100 to 150": 8, "150 to 200": 3, "200 to 250": 2, "250 to 300": 1, "300 to 350": 1, "350 to 400": 1, "400 to 450": 1, "over 450": 4}, "percent_of_heat_by_branch": {"1": 20, "2": 31, "3": 14, "4": 3, "5": 3, "6": 2, "7 to 96": 27}, "modes_that_carry_the_most_heat": [{"branch": 2, "at": "q = (0, 1/11, 0)", "equivalent_wavevectors": 2, "frequency_cm-1": 30, "speed_km_per_s": 3.6, "lifetime_ps": 55, "percent_of_heat": 6.0}, {"branch": 2, "at": "q = (0, 0, 1/3)", "equivalent_wavevectors": 2, "frequency_cm-1": 35, "speed_km_per_s": 3.4, "lifetime_ps": 41, "percent_of_heat": 5.2}, {"branch": 3, "at": "q = (1/5, 0, 0)", "equivalent_wavevectors": 2, "frequency_cm-1": 34, "speed_km_per_s": 5.3, "lifetime_ps": 30, "percent_of_heat": 5.0}, {"branch": 2, "at": "q = (1/5, 1/11, 0)", "equivalent_wavevectors": 4, "frequency_cm-1": 35, "speed_km_per_s": 3.4, "lifetime_ps": 25, "percent_of_heat": 3.8}, {"branch": 2, "at": "q = (1/5, 0, 1/3)", "equivalent_wavevectors": 4, "frequency_cm-1": 40, "speed_km_per_s": 3.2, "lifetime_ps": 19, "percent_of_heat": 3.4}, {"branch": 1, "at": "q = (1/5, 1/11, 0)", "equivalent_wavevectors": 4, "frequency_cm-1": 31, "speed_km_per_s": 3.0, "lifetime_ps": 24, "percent_of_heat": 2.9}, {"branch": 3, "at": "q = (0, 1/11, 0)", "equivalent_wavevectors": 2, "frequency_cm-1": 49, "speed_km_per_s": 5.9, "lifetime_ps": 9.1, "percent_of_heat": 2.7}, {"branch": 3, "at": "q = (1/5, 1/11, 0)", "equivalent_wavevectors": 4, "frequency_cm-1": 60, "speed_km_per_s": 5.4, "lifetime_ps": 6.2, "percent_of_heat": 2.5}], "heat_capacity_weighted_anharmonic_linewidth_percent_of_frequency": 5.4, "cubic_forces_at_classical_thermal_displacements_percent_of_harmonic": 20, "four_phonon_percent_of_heat_carrying_phonons_scattering": 9, "tunnelling_percent_of_conductivity": 23}, "ground_state": {"method": "r²SCAN", "program": "our DFT code", "energy_above_hull_meV_per_atom": 0, "magnetic_order_without_4f_moments": "none"}, "notes_on_the_results": {"notes": ["The conductivity would be 8% higher without four-phonon scattering, and 1% lower in the relaxation-time approximation.", "Our own correction for the longest sound waves, which phono3py's mesh samples poorly, gives 14% of the conductivity.", "The grains' walls are taken to scatter every phonon. The conductivity in grains includes 0.70 W/(m K) of tunnelling, which was calculated again with the walls' scattering added to the modes' widths. The values by axis within one grain include tunnelling.", "Tunnelling isn't calculated again for the mean values without four-phonon scattering and with one isotope of each element, but is held at 0.70 W/(m K).", "By the fitted force constants, the lowest optical mode at Γ is 65 cm⁻¹, with 68% of its kinetic energy on Nd (36% on Nd1 and 32% on Nd2) and 25% on O (17% on O1); and the lowest mode of the waves that double the cell, at q = (0, 0, 1/2), is 43 cm⁻¹, moving the atoms mostly along a, with 70% of its kinetic energy on Nd (37% on Nd1 and 33% on Nd2), 19% on O and 11% on Ti. A mode can be low because its atoms are heavy, so these shares needn't show which atom is held most loosely.", "At 600 K its phonons are strongly damped. Heat then also shifts their frequencies, which is left out, and can change the value by a third or more.", "A separate calculation of its harmonic spectrum, by frozen waves, found no imaginary mode at its own wavevectors."]}, "run_times": {"this_property": ["Drawing of randomly displaced supercells: 2 s on 4 vCPUs (Intel Xeon).", "Our DFT code, r²SCAN single point, 50 runs: from 15 s (160 atoms, 1 k-point) to 72 s (160 atoms, 2×2×2 k-mesh) on 16 vCPUs, summing to 25 min.", "Our DFT code, r²SCAN DFPT permittivity and Born charges with their ground state (32 atoms, 20 k-points, 80-point k-mesh for the field's response in a reduced basis): 5.1 min on 16 vCPUs (AMD EPYC).", "phono3py and FourPhonon, phonon Boltzmann transport with three-phonon scattering and randomly sampled four-phonon processes, after a fit of force constants to given forces (32 atoms, 165 three-phonon q-points): 9.3 min on 16 vCPUs (AMD EPYC).", "Together these used 10 vCPU-hours."]}}